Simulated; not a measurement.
{"formula": "Rb3Dy2ErO6", "space_group": "C2/m", "property": "band gap", "method": {"name": "HSE06, without phonons or spin–orbit coupling", "program": "our DFT code", "known_error": "In our tests on crystals other than halides to which it gave 4 to 6 eV, HSE06 missed 14 measured band gaps by 0.4 eV on average, nearly always too narrow, and 28 edges of absorption by as much, either way."}, "notes": ["HSE06's band edges were sought on its k-mesh, at points where the ground state's bands lie at or near their edges, and where its own levels pointed to a narrower gap. So a place that symmetry doesn't fix is usually taken from those bands, and is only rough.", "Real 4f levels can lie within the gap, and absorb light below it.", "Coordinates of k are in the reciprocal axes of the conventional cell.", "The remaining notes are on the crystal's structure and ground state.", "Dy and Er are calculated as trivalent, with their 4f electrons held in the core, so those moments and levels are left out. Their PAW files are pslibrary's, regenerated with an added f projector that was set by agreement with VASP."], "values": {"band_gap_eV": 5.09, "gap_type": "indirect", "valence_top_at": "Γ", "conduction_bottom_at": "zone-boundary point k = (0, 1, 0)", "least_direct_gap_eV": 5.19, "least_direct_gap_at": "near k = (0.5, 0.41, −0.5)"}, "structure": {"cell": {"a": 5.999, "b": 10.391, "c": 6.804, "beta": 107.09}, "sites": [["Rb", "2a", 0, 0, 0], ["Rb", "4g", 0, 0.3335, 0], ["Dy", "4h", 0, 0.1667, 0.5], ["Er", "2d", 0, 0.5, 0.5], ["O", "4i", 0.2279, 0, 0.6752], ["O", "8j", 0.2236, 0.3348, 0.6752]], "relaxed_in": "r²SCAN", "starting_structure": "a calculated one from the Alexandria database"}, "ground_state": {"method": "r²SCAN", "program": "our DFT code", "energy_above_hull_meV_per_atom": 2, "band_gap_eV": 4.1, "magnetic_order_without_4f_moments": "none"}, "run_times": {"this_property": ["Our DFT code, HSE06 single point with band energies (12 atoms, 30 k-points, bands at 8 k-points): 2.3 min on 16 vCPUs (Intel Xeon)."]}}